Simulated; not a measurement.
{"formula": "La2Pd4AgSb3", "space_group": "P-4m2", "property": "optical response and colour of a metal", "method": {"name": "r²SCAN", "program": "dft", "known_error": "In our tests on 21 metals, its reflectance near 633 nm missed the measured one by 4 percentage points in the median, but by 19 to 28 in copper, TiN and AuAl₂, and in an earlier test by 38 in VN."}, "notes": ["The spectrum is that of independent particles, without local fields or spin–orbit coupling. The free electrons' damping isn't calculated, but taken as 0.1 eV. The transitions between bands are smeared by 0.1 eV, and their lifetimes, which would smooth peaks and dips, are left out.", "A reflectance is a flat surface's at normal incidence, and the colour is that of its mirror reflection in daylight. They and ε are means over polarisations. The film is free-standing and has that mean ε, and the sunlight is AM1.5G. The sphere is far smaller than the wavelength, and a value for a range is a mean over photon energy.", "r²SCAN misplaces the f levels of La, so the transitions from or to them are unreliable.", "The lowest plasmon is taken as the first energy at which ε₁ rises through zero with an ε₂ under 2, or under 5 if that zero is sharp. The strongest peak of energy loss can lie far higher. Over 8 eV ε₁ often grazes zero, so the plasmon can be many eV wide, and another zero could have counted. Its energy hasn't been tested against measurement."], "values": {"unscreened_plasma_energy_of_free_electrons_eV": 3.52, "least_unscreened_plasma_energy_over_polarisations_eV": 2.15, "polarisation_of_plasmon_and_onset": "across c", "lowest_plasmon_eV": 12.04, "interband_onset_eV": null, "reflectance_percent": {"450 nm": 41, "550 nm": 45, "633 nm": 44, "650 nm": 44}, "permittivity_at_633_nm": {"ε1": 4.2, "ε2": 12}, "interband_ε2": {"0.5 eV": 67, "0.75 eV": 33, "1 eV": 19, "1.25 eV": 19, "1.5 eV": 17, "2 eV": 13, "3 eV": 11, "5 eV": 6.7}, "colour_CIELAB": {"L*": 73, "a*": -1, "b*": 3, "C*": 4}, "sunlight_absorbed_by_an_opaque_piece_percent": 49, "daylight_through_a_10_nm_film_percent": 32, "width_of_hyperbolic_range_eV": 0.0, "absorption_of_a_small_sphere_in_water_um2_per_um3": {"400 to 700 nm": 18, "700 to 1350 nm": 7.9}, "mean_interband_ε2_from_800_to_2500_nm": 28}, "structure": {"cell": {"a": 4.589, "c": 10.607}, "sites": [["La", "2g", 0, 0.5, 0.2433], ["Pd", "1a", 0, 0, 0], ["Pd", "1b", 0.5, 0.5, 0], ["Pd", "2g", 0, 0.5, 0.6265], ["Ag", "1c", 0.5, 0.5, 0.5], ["Sb", "1d", 0, 0, 0.5], ["Sb", "2g", 0, 0.5, 0.8688]], "relaxed_in": "r²SCAN", "starting_structure": "a calculated one from the Alexandria database"}, "ground_state": {"method": "r²SCAN", "program": "dft", "energy_above_hull_meV_per_atom": 13, "magnetic_order": "none"}, "notes_on_the_results": {"notes": ["The free electrons' plasma energy is 3.52 eV (4.0 across c and 2.2 along c). The plasmon is given for light polarised across c, where the crystal conducts best. That polarisation's ε₁ first rises through zero at 1.19 eV, but with an ε₂ of 15 that is too damped to count as a plasmon. The lowest zero that is sharp, or has little loss, is the plasmon at 12.04 eV.", "Up to 8 eV, the mean ε₂ of the transitions between bands has a local peak of 68 at 0.5 eV. For light polarised across c, the ε₂ of the transitions between bands is already over 1 at 0.3 eV, the lowest energy that is looked at, so no onset is given. A clear window, in which it stays under 1 just above the plasmon, is looked for only where the plasmon lies under 5 eV.", "At 633 nm, by axis, ε is 7.7 + 13i across c and −2.8 + 11i along c. Depending on the polarisation, it reflects 41% across c and 50% along c, a contrast of 8 points by the unrounded values.", "The absorption of a small sphere of it in water has no strong, clear peak between 0.5 and 5 eV, but rises to 58 μm² per μm³ by 5 eV. The sphere's plasmon needs ε₁ near −3.5 and a small ε₂.", "From 1.19 eV to 2.24 eV, ε₁ is negative for one polarisation and positive for another, and that is the widest of several such stretches. But to count as hyperbolic it has to be larger in size than ε₂ in both, and no such range is 0.05 eV wide. Within that stretch it comes nearest at 1.83 eV, where ε is 4.9 + 12i across c and −5.1 + 12i along c."]}, "run_times": {"this_property": ["r²SCAN single point with independent-particle optics (10 atoms, 256 k-points, 128-point k-mesh for the optics, 189 bands, k·p interpolation between the k-points): 2.5 min on 4 vCPUs (AMD EPYC)."]}}